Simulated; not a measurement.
{"formula": "Mn2Pd3Sn", "space_group": "C2/m", "property": "magnetic ground state among collinear orders", "method": {"name": "r²SCAN", "program": "dft", "known_error": "On metals of V to Ni other than oxides and halides in our tests, it told rightly whether a magnet has a net moment or is an antiferromagnet in 82 of 96, made strong magnets' net moments 14% too large on average, and gave moments to 13 of 22 that have no magnetic order. Its competing phases and elements may have used any of our builds. Put on one zero, their energies agreed within 0.13 meV per atom in nine of ten, but about one magnetic run in fifty ended in another state."}, "notes": ["The moments are spins alone, and a site's is that within a sphere whose radius is about 0.4 of its atom's shortest bond.", "A label such as Mn2 counts that element's sites, in the structure's order.", "The values with spin–orbit coupling rest on a further run, with no atom moved and the spins started along c. All the others leave it out.", "Plain r²SCAN's moments in the antiferromagnetic metals that we tested were about right where the measured ones are large, but 1 to 2 μB too high where those are about 2 μB or less. Plain r²SCAN also gives moments, small or large, to many metals that have no magnetic order.", "r²SCAN's large moments on Mn made several metals' volumes over 5% too large in our tests."], "caution": "Some of these results are doubtful; see the notes after them.", "values": {"magnetic_order": "antiferromagnetic", "kind_of_order_is_decided_in_this_method": false, "net_moment_μB_per_formula_unit": 0.0, "site_moments_μB": {"Mn2": [4.19, -4.19], "Mn1": [4.17, -4.17], "Mn3": [4.15, -4.15], "Pd3": [0.07, -0.07]}, "with_spin_orbit": {"sizes_of_spin_moments_μB": {"Mn": 4.16}}, "without_it_on_the_same_k_points": {"sizes_of_spin_moments_μB": {"Mn": 4.16}}, "list_of_orders": [{"order": "spins opposed in all of the Mn2–Mn3 pairs at 3.14 Å, none of the Mn1–Mn3 pairs at 4.53 Å and all of the Mn1–Mn2 pairs at 5.50 Å", "energy_meV_per_magnetic_atom": -19.7}, {"order": "parallel spins", "energy_meV_per_magnetic_atom": 0}, {"order": "spins opposed in half of the Mn2–Mn3 pairs at 3.14 Å, half of the Mn1–Mn3 pairs at 4.53 Å and all of the Mn1–Mn2 pairs at 5.50 Å", "energy_meV_per_magnetic_atom": 1.4}, {"order": "the ground state's order (spins opposed in 2/3 of the Mn2–Mn3 pairs at 3.14 Å, 1/3 of the Mn1–Mn3 pairs at 4.53 Å and all of the Mn1–Mn2 pairs at 5.50 Å)", "energy_meV_per_magnetic_atom": 11.0}]}, "structure": {"cell": {"a": 8.1, "b": 4.28, "c": 11.071, "beta": 97.42}, "sites": [["Mn", "2a", 0, 0, 0], ["Mn", "2c", 0, 0, 0.5], ["Mn", "4i", 0.3442, 0, 0.3417], ["Pd", "4i", 0.0125, 0, 0.2578], ["Pd", "4i", 0.3269, 0, 0.5797], ["Pd", "4i", 0.3415, 0, 0.0855], ["Sn", "4i", 0.3237, 0, 0.8316]], "relaxed_in": "r²SCAN", "starting_structure": "a calculated one from the Materials Project"}, "ground_state": {"method": "r²SCAN", "program": "dft", "energy_above_hull_meV_per_atom": 25}, "notes_on_the_results": {"notes": ["By their coarse meshes of k-points, the list's energies can be several meV off.", "The crystal's relaxation began in space group P-3m1 with 12 atoms in the primitive cell, and didn't keep that symmetry.", "The magnetic order is undecided, since the lowest states are too close to rank with confidence. One of them has a net moment of 4.3 μB per formula unit, and the values are for another. Spins are opposed in all of the Mn2–Mn3 pairs at 2.95 Å and in none at 3.48 Å.", "This is the lowest state found from ten collinear starts. The list's distances and energies, per Mn, are from rougher runs with fewer k-points, on the structure relaxed from parallel spins. With the two compared states relaxed and with the full k-points, this state lies 25 meV per Mn below parallel spins. The order that is lowest in the list ends 2.6 meV per Mn above this one. The list leaves out further states, from +7.9 up.", "This order ends lower than in the list, after a relaxation that strains the crystal by up to 8.8% and shifts atoms by up to 0.10 Å."]}}